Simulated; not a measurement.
{"step": "2 NH2* → NH3* + NH*", "face": "TiN(100)", "about": "Part of a network of reactions for the thermal atomic layer deposition of TiN on itself. The slab was cut from the crystal at rev-vdW-DF2's lattice (a = 4.230 Å), and is 6.4 Å thick, with its lowest 50% of atoms held and N and Ti outermost. In rev-vdW-DF2 it had the lowest surface energy of 6 endings with the film's own formula, of 6 low-index faces that aren't polar, each in its smallest cell. In rev-vdW-DF2's tests of this slab with Cl, CO and an adatom, a finer k-mesh than the energies' moved an energy of adsorption by up to 0.03 eV (1.4%), a wider cell (where the site was the same) by 0.010 eV (0.5%), and more held layers by 0.12 eV (6.2%), where the percentages are of those energies' mean size. Its low work function can bring the program's warning of density in the vacuum, but 7.5 Å more vacuum moved the energies of NH₃, NH₂ and Br by under 0.001 eV (0.1% of their binding). Vibrations are taken on a rigid slab, so by the reduced mass the stretch of a bond to one of its N, other than H's, can be a quarter or more too low.", "method": "Plane-wave PAW DFT in our DFT code. rev-vdW-DF2 made the structures and vibrations, from starts that learned potentials proposed, and r²SCAN+rVV10, optB88-vdW and RPBE are single points on those structures. optB88-vdW is close kin to rev-vdW-DF2, so their agreement shows little, and RPBE has no dispersion, so it binds large fragments too weakly. A star marks what is adsorbed. Each fragment is alone in its cell on a clean face, where a film that grows is crowded and rough. Energies are electronic, with no zero-point energy unless they say so. The slab is Ti48N48, with its lowest 48 atoms held, in a cell of 1.07 nm² by 22.5 Å, with a dipole correction. Its k-mesh is 2×2 shifted for structures and 3×3 for energies, which are extrapolated from a Gaussian smearing of 0.2 eV. Each energy had a search for lower electronic states. rev-vdW-DF2's also tested for a magnet, and the other methods have spin only where it found one. Wavenumbers are with the slab held still, so by the reduced mass the stretch of a bond to one of its atoms is too low, by up to about half where that atom is much the lighter. Reactants and products are each at their lowest found, and apart, from runs that aren't among those timed here. Atoms count as bonded within 1.22 times the sum of their covalent radii plus 0.1 Å, and hollows of different stacking aren't told apart.", "search": "The learned potential PET-MAD began 18 scans and 40 guesses with the bonds half made, and refined the lowest, which it also tried at 24 other places. Another learned potential climbed from 32 copies of the lowest tops. DFT tried 1 of the lowest paths, and a lower one may exist. Moves between sites and conformers are taken to be faster than the step. One calculator jumped between all these structures, which is the likely cause of any warning on its trajectory's energy.", "known_errors": ["Against 15 barriers of small molecules on Ru, Rh, Ir and NiAl, derived from measurements (three are those of functionals that match molecular beams, one of them RPBE), the mean absolute error was 0.41 eV (46% of the mean size) in rev-vdW-DF2, 0.50 (55%) in r²SCAN+rVV10, 0.35 (39%) in optB88-vdW and 0.16 (18%) in RPBE. On average rev-vdW-DF2 put the 7 from the gas 0.56 eV (77%) too low, the 5 splittings on the surface 0.29 eV (31%) too low and the 3 recombinations 0.28 eV (22%) too high. In rev-vdW-DF2, 29 differences between them of over 0.2 eV (0.87 on average) were 58% off, and 86% had the right sign. So rev-vdW-DF2 missed our pass mark (0.2 eV and 25%, with differences under 50% off and 85% right in sign). RPBE met it. Trends between faces are barely tested. No measured case had a halogen, a precursor or a large ligand, or was on Mo or a silicide.", "A random 162 steps were searched again on PET-MAD alone, about three times as hard and from another seed. In rev-vdW-DF2 its top was over 0.1 eV lower (about 14% of a typical barrier) in 24, and that much higher in 11. Only 10 of the lower ones were converged saddles that lead to the products, and those were at most 0.5 eV lower.", "As a test of the program alone, VASP made r²SCAN+rVV10 single points on the same structures for 1099 steps of smaller fragments without spin. Its barriers differed from our DFT code's by a mean 0.004 eV (0.6% of their mean size), and by at most 0.03."], "outcome": "The top is a saddle that was converged on DFT's forces, with a negative curvature along its mode. DFT relaxations from its two sides gave the structures before and after it. Those could stop at 0.05 eV/Å, so either may be a shelf and no true minimum.", "top_above_the_reactants_eV": {"rev-vdW-DF2": 0.35, "r²SCAN+rVV10": 0.4, "optB88-vdW": 0.4, "RPBE": 0.46, "range": "0.11 eV, 27% of their mean size (0.05 eV without RPBE)"}, "reaction_energy_eV": {"rev-vdW-DF2": 0.42, "r²SCAN+rVV10": 0.51, "optB88-vdW": 0.43, "RPBE": 0.42, "range": "0.09 eV, 20% of their mean size (0.09 eV without RPBE)", "signs": "agree"}, "rates": {"about": "By transition-state theory, at kT/h over the highest in free energy of the top and the two sides, with no tunnelling, diffusion or count of equivalent paths. Where two fragments meet, a constant is per site, and is to be multiplied by both coverages. The adsorbate's atoms vibrate harmonically on a rigid slab, with imaginary modes and those under 50 cm⁻¹ raised to that, which understates the entropy of what is loosely bound.", "°C": [200, 300, 400], "forward": {"rev-vdW-DF2_zero_point_change_to_the_top_eV": -0.08, "rev-vdW-DF2_prefactor_over_the_top_at_300_°C_per_s": "7.6e+11", "log10_rate_constant_per_s": {"rev-vdW-DF2": [8.0, 8.9, 9.6], "r²SCAN+rVV10": [7.0, 8.1, 8.9], "optB88-vdW": [7.8, 8.8, 9.5], "RPBE": [7.8, 8.5, 9.0], "range": [1.0, 0.8, 0.7], "range_without_RPBE": [1.0, 0.8, 0.7]}}, "backward": {"rev-vdW-DF2_zero_point_change_to_the_top_eV": -0.14, "rev-vdW-DF2_prefactor_over_the_top_at_300_°C_per_s": "5.9e+11", "log10_rate_constant_per_s": {"rev-vdW-DF2": [13.0, 13.1, 13.1], "r²SCAN+rVV10": [13.0, 13.1, 13.1], "optB88-vdW": [13.0, 13.1, 13.1], "RPBE": [12.9, 12.7, 12.5], "range": [0.1, 0.4, 0.6], "range_without_RPBE": [0.0, 0.0, 0.0]}}}, "in_rev-vdW-DF2": {"apart": {"NH2*": "N to 1 Ti", "NH3*": "N to 1 Ti", "NH*": "N to 1 Ti"}, "along_the_path": {"before": {"eV_against_the_top_on_the_structures_mesh": -0.33, "parting_N4–H5_Å": 1.03, "forming_N1–H5_Å": 2.25, "bonded": "N to 1 Ti (×2)"}, "top": {"eV_against_the_top_on_the_structures_mesh": 0.0, "parting_N4–H5_Å": 1.29, "forming_N1–H5_Å": 1.34, "bonded": "N to 1 Ti (×2)"}, "after": {"eV_against_the_top_on_the_structures_mesh": -0.27, "parting_N4–H5_Å": 1.92, "forming_N1–H5_Å": 1.05, "bonded": "N to 1 Ti (×2)"}}, "at_the_top": {"bonds_to_the_slab_Å": {"N1–Ti(s)": [2.14], "N4–Ti(s)": [1.81]}, "own_bonds_Å": {"N1–H2": 1.02, "N1–H3": 1.02, "N1–H5": 1.34, "N4–H5": 1.29, "N4–H6": 1.02}, "bader_charge_e": -0.95, "bader_charges_e": {"N1": -1.15, "H2": 0.32, "H3": 0.32, "N4": -1.24, "H5": 0.47, "H6": 0.34}, "work_function_eV": {"clean": 3.17, "with_it": 3.29}, "d_band_centre_of_the_bonded_atoms_when_clean_eV": 0.79, "largest_move_of_a_slab_atom_Å": 0.48, "wavenumbers_cm-1": "1142i 142 163 194 315 383 393 545 570 598 664 724 1356 1451 1541 3355 3442 3459", "structure_Å": "N1 0.00 0.00 2.15; H2 0.77 0.47 2.63; H3 -0.14 -0.89 2.63; N4 -2.18 1.45 2.13; H5 -1.11 0.74 2.27; H6 -2.57 1.71 3.03; Ti(s) 0.17 -0.12 0.02; Ti(s) -2.33 1.55 0.32"}}, "notes": ["In rev-vdW-DF2, r²SCAN+rVV10, optB88-vdW the top lies below the reactants or the products, so the barrier is only the rise to the higher of those."], "notes_on_the_results": {"doubts": ["The minimum just after the top lies 0.35 eV below the products apart, so the way back from there is that much higher."]}, "run_times": ["a search for a fragment's poses with the learned potential PET-MAD (99 atoms): 153 s on 16 vCPUs (Intel Xeon).", "a search for a step's saddles with the learned potential PET-MAD (102 atoms): 611 s on 16 vCPUs (AMD EPYC).", "rev-vdW-DF2 search for a saddle and its ends in our DFT code, with the learned potential PET-MAD choosing the steps (102 atoms): 226 s on 16 vCPUs (AMD EPYC).", "rev-vdW-DF2 relaxation of a slab in our DFT code (96 atoms): 72 s on 16 vCPUs (Intel Xeon).", "rev-vdW-DF2 single point on a slab in our DFT code, with a search for lower electronic states, 3 runs (96 to 102 atoms): 50 to 317 s each on 16 vCPUs (AMD EPYC, Intel Xeon).", "r²SCAN+rVV10 single point on a slab in our DFT code, with a search for lower electronic states, 2 runs (96 to 102 atoms): 131 to 137 s each on 16 vCPUs (AMD EPYC).", "optB88-vdW single point on a slab in our DFT code, with a search for lower electronic states, 2 runs (96 to 102 atoms): 42 to 105 s each on 16 vCPUs (AMD EPYC, Intel Xeon).", "RPBE single point on a slab in our DFT code, with a search for lower electronic states, 2 runs (96 to 102 atoms): 36 to 47 s each on 16 vCPUs (AMD EPYC, Intel Xeon).", "searches for saddles and their ends with a learned potential, and not DFT (102 atoms): 22 s on one shared H100.", "rev-vdW-DF2 force constants of an adsorbate by finite differences in our DFT code (102 atoms): 616 s on 16 vCPUs (Intel Xeon)."]}